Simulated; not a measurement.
{"formula": "Li2Pb3USe6", "space_group": "C2/m", "property": "magnetic ground state among collinear orders", "method": {"name": "r²SCAN+rVV10", "program": "dft", "known_error": "On compounds of Ce, Yb and the actinides in our tests, it told rightly whether a magnet has a net moment or is an antiferromagnet in 29 of 41, and gave moments to 30 of 43 that have no magnetic order. Its competing phases and elements may have used any of our builds. Put on one zero, their energies agreed within 0.13 meV per atom in nine of ten, but about one magnetic run in fifty ended in another state."}, "notes": ["The moments are spins alone, and a site's is that within a sphere whose radius is about 0.4 of its atom's shortest bond.", "A label such as Se2 counts that element's sites, in the structure's order.", "The values with spin–orbit coupling rest on a further run, with no atom moved and the spins started along c. All the others leave it out. A small change in an actinide's spin doesn't show that the coupling matters little.", "A partly filled 5f shell has several states in r²SCAN, and a calculation can end in one that is up to 0.1 eV per atom above the lowest, with another gap and another ranking of the magnetic orders.", "The moments on uranium are the spins alone, without the orbital moment, which opposes the spin and is usually as large or larger. The real moments on uranium, and their order, may be quite different, or they may vanish.", "r²SCAN puts the filled 5f levels of uranium too high and the empty ones too low, so the real gap may be much wider than r²SCAN's."], "caution": "Some of these results are doubtful; see the notes after them.", "values": {"magnetic_order": "antiferromagnetic", "kind_of_order_is_decided_in_this_method": false, "net_moment_μB_per_formula_unit": 0.0, "site_moments_μB": {"U": [2.01, -2.01], "Se2": [0.03, -0.03]}, "with_spin_orbit": {"sizes_of_spin_moments_μB": {"U": 1.86}}, "without_it_on_the_same_k_points": {"sizes_of_spin_moments_μB": {"U": 2.01}}, "list_of_orders": [{"order": "the ground state's order (spins opposed in 2/3 of the U–U pairs at 7.18 Å and all at 7.40 Å)", "energy_meV_per_magnetic_atom": -0.6}, {"order": "spins opposed in none of the U–U pairs at 7.18 Å and all at 7.40 Å", "energy_meV_per_magnetic_atom": 0.0}, {"order": "parallel spins", "energy_meV_per_magnetic_atom": 0}, {"order": "spins opposed in 2/3 of the U–U pairs at 7.18 Å and none at 7.40 Å", "energy_meV_per_magnetic_atom": 0.0}]}, "structure": {"cell": {"a": 7.18, "b": 12.425, "c": 7.395, "beta": 108.55}, "sites": [["Li", "4g", 0, 0.172, 0], ["Pb", "2c", 0, 0, 0.5], ["Pb", "4h", 0, 0.3343, 0.5], ["U", "2b", 0, 0.5, 0], ["Se", "4i", 0.2521, 0, 0.2367], ["Se", "8j", 0.2394, 0.337, 0.2234]], "relaxed_in": "r²SCAN+rVV10", "starting_structure": "a calculated one from the Alexandria database"}, "ground_state": {"method": "r²SCAN+rVV10", "program": "dft", "energy_above_hull_meV_per_atom": 24}, "notes_on_the_results": {"notes": ["By their coarse meshes of k-points, the list's energies can be several meV off.", "The magnetic order is undecided, since the lowest states are too close to rank with confidence. One of them has a net moment of 2.0 μB per formula unit, and the values are for another. Spins are opposed in 2/3 of the U–U pairs at 7.18 Å and in all at 7.40 Å. With its spins parallel, the net moment is 2.00 μB per formula unit, which counts the spin outside the spheres too. The spins lie 7.2 Å or more apart and hardly couple, so they would be paramagnetic at all but the lowest temperatures.", "This is the lowest state found from seven collinear starts. The list's distances and energies, per U, are from rougher runs with fewer k-points, on the structure relaxed from parallel spins. With the full k-points, and relaxed only where that promised a gain, this state lies 0.6 meV per U below parallel spins. Relaxing this order promised next to no gain, so its structure is the one to which the parallel start relaxed. The gap depends on the order: in r²SCAN+rVV10 and on the same k-points, another state, with a net moment of 2.0 μB per formula unit, has a gap that is 0.23 eV narrower. The list leaves out the state without moments, which lies at +1180.", "The ground state's band edges weren't searched for again with spin–orbit coupling, so its gap with that may be too wide."]}}